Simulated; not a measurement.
{"formula": "NbCo2Ni", "space_group": "P4/mmm", "property": "magnetic moments under pressure", "method": {"name": "r²SCAN, from cells of slightly less and more volume with the shape and atoms relaxed, at 0 K", "program": "dft", "known_error": "In our tests of r²SCAN on three strongly magnetic metals, the net moment's fall with pressure was within 12% of the measured one in two of them, but three times too small in YFe₂, and in 29 crystals whose d ln m/d ln V was 1 or more, another meta-GGA found no magnetic order in half, and typically differed by a factor of two in the rest."}, "notes": ["The remaining notes are on the crystal's structure and ground state.", "r²SCAN puts the magnetic metals Cr, Fe and Co too low in energy beside many of their compounds, so one that has been made can seem unstable, most of all where that element is among its competing phases.", "r²SCAN can give a metal moments that are too large, or that the real one lacks, and can choose the wrong order."], "values": {"log_moment_slope_with_log_volume": 2.36, "hydrostatic_bulk_modulus_GPa": 234}, "structure": {"cell": {"a": 3.663, "c": 3.542}, "sites": [["Nb", "1a", 0, 0, 0], ["Co", "2e", 0, 0.5, 0.5], ["Ni", "1c", 0.5, 0.5, 0]], "relaxed_in": "r²SCAN", "starting_structure": "a calculated one from the Alexandria database"}, "ground_state": {"method": "r²SCAN", "program": "dft", "energy_above_hull_meV_per_atom": 38, "magnetic_order": "ferromagnetic"}, "notes_on_the_results": {"notes": ["With 2% less and more volume (steps of 0.02 in ln V), and the shape and atoms relaxed, in the same magnetic order, the pressure changes by +4.90 and −4.45 GPa, which is a bulk modulus of 234 GPa. Each 1% of volume changes a by 0.32% and c by 0.36%.", "The integral of the spin density's size, which is 0.54 μB per atom, changes by −4.47% when squeezed and by +4.97% when stretched, so d ln m/d ln V is 2.36. The net moment changes by −0.005 and +0.005 μB per formula unit.", "The remaining notes are on the crystal's structure and ground state.", "Another structure of this formula, one built by analogy with a form of VCo₂Ni, in space group R-3m, lies 24 meV per atom below the crystal."]}, "run_times": {"this_property": ["r²SCAN relaxation in a fixed cell, 5 runs (4 atoms, 4,212 k-points, spin-polarised, 1 step): 11 to 20 s each on 16 vCPUs (Intel Xeon), summing to 76 s."]}}